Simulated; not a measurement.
{"formula": "Cs2CuI8", "space_group": "P-1", "property": "relaxed structure and formation energy", "method": {"name": "r²SCAN+rVV10", "program": "dft"}, "notes": ["DFT took every step of the relaxation. No distortion of lower symmetry was looked for, except any that an order of spins or orbitals brings, so the crystal may be unstable against one.", "The values with spin–orbit coupling rest on a further run, with no atom moved and the spins started along c. All the others leave it out.", "The hull is built from a list of measured and predicted phases of these elements, in the same method. Most of those were relaxed by a learned potential and then loosely by DFT, which in a few left the potential's cell as it was.", "In our tests the cohesive energies of 22 transition metals missed by 0.4 eV per atom on average, and a compound carries its elements' errors in proportion.", "A label such as I1 counts that element's sites, in the structure's order.", "The formation energy is relative to bcc Cs, fcc Cu and solid I₂.", "Our list of phases has no other structure of this formula, so none was compared.", "r²SCAN binds monovalent Cu in halides too weakly against divalent Cu and the metal, by 0.3 to 0.5 eV for each Cu atom in our tests against measurement. So it makes the real CuCl, CuBr and CuI unstable, and halides with less Cu too stable.", "Its gap is called direct or indirect in the zone of the magnetic cell, which is twice as large as the crystal's primitive cell and folds its bands.", "Without a U, the gap in r²SCAN+rVV10 of a compound with moments on an open d shell can be several times too narrow.", "r²SCAN+rVV10 can choose the wrong magnetic order, or give one to a crystal that really has none."], "caution": "Some of these results are doubtful; see the notes after them.", "values": {"formation_energy_eV_per_atom": -0.706, "energy_above_hull_meV_per_atom": 37, "cohesive_energy_eV_per_atom": 2.28, "band_gap_eV": 0.47, "gap_is_direct": false, "least_direct_gap_eV": 0.54, "density_g_per_cm3": 4.76, "volume_Å3_per_atom": 42.6, "magnetic_order": "antiferromagnetic", "kind_of_order_is_decided_in_this_method": true, "net_moment_μB_per_formula_unit": 0.0, "formation_energy_with_spin_orbit_eV_per_atom": -0.698, "band_gap_with_spin_orbit_eV": 0.4, "dimensions_of_bonding": 3, "is_polar": false, "nearest_neighbours_Å": {"Cu–I": 2.58, "I–I": 2.92, "Cs–I": 3.82}, "neighbours": {"Cs": "11 I at 3.82 to 4.24 Å [1 more I at 4.56 Å]", "Cu": "4 I (2 at 2.58 and 2 at 2.62 Å) [CuI₄ square, angles 86 to 94°]", "I1": "1 I at 2.92 Å and 3 Cs (1 at 3.82, 1 at 3.89 and 1 at 4.23 Å)", "I2": "2 I at 2.92 and 2.99 Å (178° apart) and 3 Cs (1 at 3.97, 1 at 4.10 and 1 at 4.19 Å)", "I3": "1 Cu at 2.58 Å and 3 Cs (1 at 3.82, 1 at 3.87 and 1 at 4.01 Å)", "I4": "1 Cu at 2.62 Å, 1 I at 2.99 Å (Cu–I–I 119°) and 2 Cs at 4.03 and 4.24 Å"}, "lowest_mixture_of_other_formulas": [{"formula": "CsI3", "space_group": "Pnma", "share_of_atoms": 0.485, "formation_energy_eV_per_atom": -0.954, "structure_is_from": "the Materials Project"}, {"formula": "CsI4", "space_group": "P2_1/c", "share_of_atoms": 0.303, "formation_energy_eV_per_atom": -0.77, "structure_is_from": "the Materials Project"}, {"formula": "Cu3I4", "space_group": "P-43m", "share_of_atoms": 0.212, "formation_energy_eV_per_atom": -0.217, "structure_is_from": "OQMD"}], "energy_above_that_mixture_meV_per_atom": 37}, "structure": {"cell": {"a": 7.739, "b": 6.501, "c": 10.308, "alpha": 96.03, "beta": 66.63, "gamma": 84.88}, "sites": [["Cs", "2i", 0.3186, 0.3118, 0.2651], ["Cu", "1a", 0, 0, 0], ["I", "2i", 0.1846, 0.8287, 0.5184], ["I", "2i", 0.2265, 0.5145, 0.6901], ["I", "2i", 0.2288, 0.8101, 0.0896], ["I", "2i", 0.2835, 0.198, 0.8648]], "relaxed_in": "r²SCAN+rVV10", "before_relaxation": {"source": "a calculated one from the Alexandria database", "space_group": "P-1", "cell": {"a": 7.541, "b": 7.684, "c": 11.623, "alpha": 83.02, "beta": 79.04, "gamma": 73.86}, "sites": [["Cs", "2i", 0.3471, 0.293, 0.2506], ["Cu", "1a", 0, 0, 0], ["I", "2i", 0.1005, 0.8064, 0.8261], ["I", "2i", 0.1479, 0.4115, 0.5858], ["I", "2i", 0.3193, 0.7919, 0.0688], ["I", "2i", 0.447, 0.2692, 0.7366]]}}, "notes_on_the_results": {"notes": ["The crystal's relaxation moved far from the starting structure.", "Started from a learned potential's guess instead, DFT relaxes the crystal into another form, which isn't clearly lower."], "on_the_method": {"known_error": "On compounds with a large volume per atom in our tests, it missed measured formation enthalpies by 0.06 eV per atom and volumes by 1.7% on average. Its competing phases and elements may have used any of our builds. Put on one zero, their energies agreed within 0.13 meV per atom in nine of ten, but about one magnetic run in fifty ended in another state."}}, "run_times": {"relaxation_and_ground_state": ["The learned potential PET-MAD, first guess at the structure, which DFT may not use (11 atoms): 32 s on 4 vCPUs (Intel Xeon).", "r²SCAN+rVV10 single point, 36 runs: from 7 s (11 atoms, 30 k-points, spin-polarised, light settings) to 43 s (11 atoms, 128 k-points, spin-polarised) on 16 vCPUs (Intel Xeon), summing to 13 min.", "r²SCAN+rVV10 single point (11 atoms, 30 k-points, light settings): 23 s on 4 vCPUs (Intel Xeon).", "r²SCAN+rVV10 relaxation, 13 runs: from 11 s (11 atoms, 40 k-points, 2 steps) to 3.1 min (11 atoms, 240 k-points, spin-polarised, 6 steps) on 16 vCPUs (Intel Xeon), summing to 19 min.", "r²SCAN+rVV10 relaxation, 5 runs (spin-polarised): from 14 min (22 atoms, 24 k-points, 4 steps) to 45 min (22 atoms, 24 k-points, 12 steps) on 32 vCPUs (Intel Xeon), summing to 1.8 h.", "r²SCAN+rVV10 single point, 3 runs (spin-polarised): from 6.2 min (11 atoms, 240 k-points) to 12 min (22 atoms, 60 k-points) on 32 vCPUs (Intel Xeon), summing to 28 min.", "r²SCAN+rVV10 single point with band energies, 4 runs (22 atoms, spin-polarised): from 22 s (18 k-points, bands at 14 k-points) to 7.8 min (60 k-points, bands at 108 k-points) on 16 vCPUs, summing to 14 min.", "r²SCAN+rVV10+SOC single point with band energies (22 atoms, 18 k-points, bands at 14 k-points): 4.0 min on 16 vCPUs (Intel Xeon).", "Together these used 86 vCPU-hours."]}}